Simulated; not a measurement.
{"formula": "V4Rh4Pt5", "space_group": "I4/m", "property": "orbital make-up of the electronic states", "method": {"name": "r²SCAN, with Löwdin's projections of the states", "program": "our DFT code", "known_error": "In our tests on 61 crystals, our DFT code and VASP agreed within 0.05 eV on a centre and 1 point on a share nine times in ten, but another choice of orbitals often changes a share by 10 to 60% of itself, and typically moves a centre by 0.1 eV, or by 0.3 for an early metal's d and 0.7 for a metal's p."}, "notes": ["Our DFT code projects the states on free atoms' orbitals, made orthogonal by Löwdin's method, and our own script averages over energy, so counts and shares are approximate.", "A shell's centre is the mean energy of the middle 80% of its filled states, over all its element's atoms, and its marks are the means around their 10% and 90% points. Its count includes its share of the bonds, so a formally empty shell has one too.", "Energies are from the Fermi level, and states are counted down to −12 eV, or −17 for V 3d. A shell may have gaps between its marks, so its centre is a mean and needn't be a level. Weight in a distant band can pull a mark far out, and the centre too.", "Densities of states are of both spins, and are converged to about 5%, except beside narrow peaks and in dips. Those at the Fermi level are averaged over about 0.1 eV, so beside a steep edge they take in its tail.", "The rest of the states lies in shells that aren't named, such as most elements' outer s, or in no orbital, as between the atoms. Most metals' empty p shells aren't projected on, so their neighbours' counts and shares take in part of that weight.", "These states are calculated without spin–orbit coupling, which would split Pt 5d.", "The remaining notes are on the crystal's structure and ground state.", "r²SCAN can give a metal moments that are too large, or that the real one lacks, and can choose the wrong order."], "caution": "The crystal's structure or ground state is in some doubt; see the notes after the results.", "values": {"filled_shells": {"V 3d": {"electrons_per_atom": 3.8, "centre_eV": -2.31, "lower_mark_eV": -5.4, "upper_mark_eV": -0.3}, "Rh 4d": {"electrons_per_atom": 8.2, "centre_eV": -2.91, "lower_mark_eV": -5.3, "upper_mark_eV": -0.9}, "Pt 5d": {"electrons_per_atom": 8.9, "centre_eV": -4.22, "lower_mark_eV": -6.4, "upper_mark_eV": -1.6}}, "states_at_the_fermi_level_per_eV_per_atom": 0.73, "mean_states_per_eV_per_atom_in_ranges_from_the_fermi_level": {"−1.5 to 0 eV": 0.92, "−0.3 to 0 eV": 0.75, "0 to 0.3 eV": 0.86, "0 to 1.5 eV": 1.14}, "shares_at_the_fermi_level_percent": {"V 3d": 45, "Rh 4d": 28, "Pt 5d": 18, "the rest": 9}, "states_at_the_fermi_level_per_eV_per_atom_of_its_element": {"V 3d": 1.06, "Rh 4d": 0.67, "Pt 5d": 0.33}}, "structure": {"cell": {"a": 9.783, "c": 3.85}, "sites": [["V", "8h", 0.1453, 0.2406, 0], ["Rh", "8h", 0.0877, 0.6217, 0], ["Pt", "2a", 0, 0, 0], ["Pt", "8h", 0.306, 0.4514, 0]], "relaxed_in": "r²SCAN", "starting_structure": "a calculated one from the Alexandria database"}, "ground_state": {"method": "r²SCAN", "program": "our DFT code", "energy_above_hull_meV_per_atom": 70, "magnetic_order": "antiferromagnetic", "kind_of_order_is_decided_in_this_method": false}, "notes_on_the_results": {"notes": ["Within 1.5 eV of the Fermi level the density of states, per eV and atom and averaged over about 0.1 eV, is highest (1.40) at +1.05 eV. Within 1.5 eV of the Fermi level it is lowest (0.72) at −0.10 eV.", "The remaining notes are on the crystal's structure and ground state.", "The magnetic order is undecided, since the lowest states are too close to rank with confidence."]}, "run_times": {"this_property": ["Our DFT code, r²SCAN single point with density of states (13 atoms, 10×10×10 k-mesh, 18×18×18 k-mesh for the density of states, spin-polarised): 11 min on 16 vCPUs (Intel Xeon)."]}}